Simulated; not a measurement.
{"formula": "CaHf4Pd5", "space_group": "P4/mmm", "property": "plasma frequency and Fermi velocity", "method": {"name": "r²SCAN", "program": "The DFT code and BoltzTraP2 26.3.1", "known_error": "In our tests on 28 metals, its plasma frequencies missed the measured ones by 13% in the median and were mostly too high, most of all in the magnets Fe and FeSn, at 1.7 and 2.6 times the measured."}, "notes": ["BoltzTraP2 interpolated the bands from 720 irreducible k-points. The sums over the Fermi surface are at 300 K, without spin–orbit coupling. The plasma frequency is Drude's, unscreened. All electrons are taken to have one mean free path λ, which isn't calculated. Correlations that make electrons heavier are left out."], "values": {"plasma_frequency_eV": 4.5, "rms_fermi_velocity_1e5_m_per_s": 4.31, "resistivity_times_mean_free_path_1e-16_ohm_m2": 11.0, "lowest_plasma_frequency_eV": 3.54, "highest_plasma_frequency_eV": 4.9, "resistivity_times_mean_free_path_along_best_axis_1e-16_ohm_m2": 9.53, "resistivity_times_mean_free_path_along_worst_axis_1e-16_ohm_m2": 16.2}, "structure": {"cell": {"a": 3.36, "c": 16.855}, "sites": [["Ca", "1a", 0, 0, 0], ["Hf", "2g", 0, 0, 0.21], ["Hf", "2g", 0, 0, 0.4051], ["Pd", "1d", 0.5, 0.5, 0.5], ["Pd", "2h", 0.5, 0.5, 0.1293], ["Pd", "2h", 0.5, 0.5, 0.3102]], "relaxed_in": "r²SCAN", "starting_structure": "a calculated one from the Alexandria database"}, "ground_state": {"method": "r²SCAN", "program": "dft", "energy_above_hull_meV_per_atom": 53, "magnetic_order": "none"}, "notes_on_the_results": {"notes": ["The plasma frequency is 4.90 eV in the ab plane and 3.54 along c, with a root mean square of 4.50. On their own k-mesh, these sums have 0.79 states per eV and atom at the Fermi level.", "The resistivity times λ is 9.53 × 10⁻¹⁶ Ω m² in the ab plane and 16.2 along c, with a harmonic mean of 11.0."]}, "run_times": {"this_property": ["r²SCAN single point with band energies (10 atoms, 256 k-points, bands at 56 k-points): 33 s on 4 vCPUs (Intel Xeon).", "r²SCAN single point with band energies, 6 runs (10 atoms, 256 k-points): from 13 s (bands at 720 k-points) to 44 s (bands at 320 k-points) on 16 vCPUs, summing to 2.5 min.", "BoltzTraP2, band interpolation and Boltzmann transport, 4 runs (10 atoms, 10 bands): from 5 s (56 irreducible k-points) to 10 s (720 irreducible k-points) on 4 vCPUs (AMD EPYC), summing to 25 s.", "Together these used 44 vCPU-minutes."]}}